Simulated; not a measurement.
{"formula": "MgSi2B12", "space_group": "Pnma", "property": "point defect", "of": {"defect": "Mg vacancy"}, "method": {"name": "HSE06 supercell at one k-point, with the atoms held where r²SCAN left them after a search in PBEsol, and corrected for its size", "program": "VASP 6.6.1, with our DFT code for the band gap and the permittivities, and pydefect 0.10.1 for the correction"}, "notes": ["Charges from +2 to −2 were calculated, in a supercell of 120 atoms whose images lie 10.4 Å apart. There, at one mean-value k-point, away from Γ, VASP relaxed eight defect structures with PBEsol, and then, with r²SCAN, the best at each charge that the defect held. A relaxation stops, often at its first step in the second functional, once it is predicted to gain under 4 meV more in the first or 8 meV in the second, and that gain is counted. One that runs out of steps may have up to 50 meV left. The size correction (after Kumagai and Oba) uses a static permittivity of 9.2 to 11.9 by axis.", "The remaining notes are on the crystal's structure and ground state.", "The gap in r²SCAN is typically 20 to 30% too narrow, by our tests."], "caution": "Some of these results are doubtful; see the notes after them.", "structure": {"cell": {"a": 11.003, "b": 6.113, "c": 8.377}, "sites": [["Mg", "4c", 0.0709, 0.25, 0.1589], ["Si", "4c", 0.0817, 0.25, 0.8679], ["Si", "4c", 0.4155, 0.25, 0.1012], ["B", "4c", 0.1007, 0.25, 0.4454], ["B", "4c", 0.1534, 0.25, 0.6487], ["B", "4c", 0.3526, 0.25, 0.3454], ["B", "4c", 0.403, 0.25, 0.5569], ["B", "8d", 0.1693, 0.5148, 0.9668], ["B", "8d", 0.1728, 0.017, 0.5301], ["B", "8d", 0.2082, 0.5919, 0.1662], ["B", "8d", 0.213, 0.091, 0.3335]], "relaxed_in": "r²SCAN", "starting_structure": "a measured one from the Crystallography Open Database"}, "values": {"host_band_gap_eV": 2.64, "stable_charges": [0, -1, -2], "further_charges_may_be_stable": true, "transition_levels": [{"charges": "0/-1", "above_valence_band_eV": null, "below_conduction_band_eV": null}, {"charges": "-1/-2", "above_valence_band_eV": null, "below_conduction_band_eV": null}]}, "ground_state": {"method": "r²SCAN", "program": "our DFT code", "energy_above_hull_meV_per_atom": 0, "magnetic_order": "none"}, "notes_on_the_results": {"notes": ["VASP then ran HSE06 on two of the defect's structures and on the perfect cell, with the atoms held. Those are the states that were stable in r²SCAN or might become so, and the hybrid hasn't tested any other charge. The valence-band top is the perfect cell's highest level, moved by r²SCAN's step from its k-point to the true top, and the gap of 2.6 eV is HSE06's by our DFT code.", "A carrier is widely spread in the hybrid. In so small a cell its exchange with itself and the size correction then make its level too deep, so that isn't settled. In our tests such acceptors came out 0.15 to 0.35 eV deeper than measured.", "As the Fermi level rises through the gap, the defect's charge goes from 0 to −1, then −2. (0/−1) isn't settled: at a charge of 0, a further hole may well be held like the one before it, but this method can't show by how much. (−1/−2) isn't settled, and came out 0.70 eV above the valence-band top and 1.94 eV below the conduction-band bottom. It isn't known whether the defect can turn positive.", "Counting from the valence-band top, the study from r²SCAN's energies, in the same gap, has (0/−1) not settled; (−1/−2) not settled. Not all of that study's levels are settled.", "At a charge of −1, with one unpaired electron, its 9 nearest B (at first 2.35 to 2.58 Å away) move by under 0.05 Å on average, and its 2 nearest Si (at first 2.44 to 2.64 Å away) move about 0.15 Å inwards. At a charge of −2, its 9 nearest B (at first 2.35 to 2.58 Å away) move by under 0.05 Å on average, and its 2 nearest Si (at first 2.44 to 2.64 Å away) move about 0.15 Å inwards.", "At a charge of −1 a carrier has a wide orbital, which in so small a cell gains up to 0.12 eV too much by exchange with itself, so it may be bound that much less.", "HSE06 often makes so wide a gap too narrow, by a few tenths of an eV or, in the widest, by over 2 eV, so levels may lie further from one edge or both than is given, and one just inside the true gap may be missed."], "on_the_method": {"known_error": "This sort of defect wasn't checked systematically, but donors' levels deeper than 0.1 eV were 0.3 eV from measured ones on average, and anion vacancies' 0.5 eV."}}, "run_times": {"this_property": ["Our DFT code, r²SCAN single point (60 atoms, 16 k-points): 11 s on 4 vCPUs (AMD EPYC).", "Our DFT code, HSE06 single point with band energies (60 atoms, 16 k-points, bands at 4 k-points): 3.1 min on 32 vCPUs (AMD EPYC).", "Our DFT code, r²SCAN single point with band energies (60 atoms, 54 k-points, bands at 4 k-points): 25 s on 16 vCPUs (Intel Xeon).", "Our DFT code, r²SCAN DFPT Γ-point phonons, permittivity and Born charges with their ground state (60 atoms, 36 k-points, further k-points of its own for the field's response): 2.7 min on 16 vCPUs (Intel Xeon).", "pydefect, finite-size charge corrections, 9 runs: 2 to 4 s each on 4 vCPUs (AMD EPYC), summing to 23 s.", "Its runs, timed or not, include those on the perfect crystal, and the semilocal search for the defect's structures."]}}